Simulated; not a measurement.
{"step": "cyclo[CH(SiI2)CHCHCHCH]* → (Cp)* + SiI2*", "abbreviations": {"Cp": "cyclopentadienyl, C5H5"}, "face": "CsCl-type RuSi(110)", "about": "Part of a network of reactions for the thermal atomic layer deposition of RuSi on itself. The slab was cut from the crystal at rev-vdW-DF2's lattice (a = 2.931 Å), and is 6.3 Å thick, with its lowest 50% of atoms held and Ru and Si outermost. In rev-vdW-DF2 it had the lowest surface energy of 8 endings of 5 low-index faces that aren't polar, each in its smallest cell, at chemical potentials midway between those of the film's equilibria with its two neighbouring solids. In rev-vdW-DF2's tests of this slab with Cl, CO and an adatom, a finer k-mesh than the energies' moved an energy of adsorption by up to 0.03 eV (1.5%), a wider cell (where the site was the same) by 0.02 eV (1.1%), and more held layers by 0.04 eV (2.2%), where the percentages are of those energies' mean size. The film is taken to be this form of the crystal, though it may grow in another, or be amorphous.", "method": "Plane-wave PAW DFT in our DFT code. rev-vdW-DF2 made the structures and vibrations, from starts that learned potentials proposed, and r²SCAN+rVV10, optB88-vdW and RPBE are single points on those structures. optB88-vdW is close kin to rev-vdW-DF2, so their agreement shows little, and RPBE has no dispersion, so it binds large fragments too weakly. A star marks what is adsorbed. Each fragment is alone in its cell on a clean face, where a film that grows is crowded and rough. Energies are electronic, with no zero-point energy unless they say so. The slab is Ru32Si32, with its lowest 32 atoms held, in a cell of 0.97 nm² by 22.5 Å, with a dipole correction. Its k-mesh is 2×2 shifted for structures and 3×3 for energies, which are extrapolated from a Gaussian smearing of 0.2 eV. Each energy had a search for lower electronic states. rev-vdW-DF2's also tested for a magnet, and the other methods have spin only where it found one. Wavenumbers are with the slab held still, so by the reduced mass the stretch of a bond to one of its atoms is too low, by up to about half where that atom is much the lighter. Reactants and products are each at their lowest found, and apart, from runs that aren't among those timed here. Atoms count as bonded within 1.22 times the sum of their covalent radii plus 0.1 Å, and hollows of different stacking aren't told apart.", "search": "The learned potential PET-MAD began 18 scans and 40 guesses with the bonds half made, and refined the lowest, which it also tried at 24 other places. Another learned potential climbed from 32 copies of the lowest tops. DFT tried 4 of the lowest paths, and a lower one may exist. Moves between sites and conformers are taken to be faster than the step. One calculator jumped between all these structures, which is the likely cause of any warning on its trajectory's energy.", "known_errors": ["Against 15 barriers of small molecules on Ru, Rh, Ir and NiAl, derived from measurements (three are those of functionals that match molecular beams, one of them RPBE), the mean absolute error was 0.41 eV (46% of the mean size) in rev-vdW-DF2, 0.50 (55%) in r²SCAN+rVV10, 0.35 (39%) in optB88-vdW and 0.16 (18%) in RPBE. On average rev-vdW-DF2 put the 7 from the gas 0.56 eV (77%) too low, the 5 splittings on the surface 0.29 eV (31%) too low and the 3 recombinations 0.28 eV (22%) too high. In rev-vdW-DF2, 29 differences between them of over 0.2 eV (0.87 on average) were 58% off, and 86% had the right sign. So rev-vdW-DF2 missed our pass mark (0.2 eV and 25%, with differences under 50% off and 85% right in sign). RPBE met it. Trends between faces are barely tested. No measured case had a halogen, a precursor or a large ligand, or was on Mo or a silicide.", "A random 162 steps were searched again on PET-MAD alone, about three times as hard and from another seed. In rev-vdW-DF2 its top was over 0.1 eV lower (about 14% of a typical barrier) in 24, and that much higher in 11. Only 10 of the lower ones were converged saddles that lead to the products, and those were at most 0.5 eV lower.", "As a test of the program alone, VASP made r²SCAN+rVV10 single points on the same structures for 1099 steps of smaller fragments without spin. Its barriers differed from our DFT code's by a mean 0.004 eV (0.6% of their mean size), and by at most 0.03."], "outcome": "The top is a saddle that was converged on DFT's forces, with a negative curvature along its mode. DFT relaxations from its two sides gave the structures before and after it. Those could stop at 0.05 eV/Å, so either may be a shelf and no true minimum.", "top_above_the_reactants_eV": {"rev-vdW-DF2": 0.9, "r²SCAN+rVV10": 1.02, "optB88-vdW": 0.81, "RPBE": 0.78, "range": "0.24 eV, 27% of their mean size (0.21 eV without RPBE)"}, "reaction_energy_eV": {"rev-vdW-DF2": 0.5, "r²SCAN+rVV10": 0.69, "optB88-vdW": 0.51, "RPBE": 0.61, "range": "0.19 eV, 33% of their mean size (0.19 eV without RPBE)", "signs": "agree"}, "rates": {"about": "By transition-state theory, at kT/h over the highest in free energy of the top and the two sides, with no tunnelling, diffusion or count of equivalent paths. Where two fragments meet, a constant is per site, and is to be multiplied by both coverages. The adsorbate's atoms vibrate harmonically on a rigid slab, with imaginary modes and those under 50 cm⁻¹ raised to that, which understates the entropy of what is loosely bound.", "°C": [200, 300, 400], "forward": {"rev-vdW-DF2_zero_point_change_to_the_top_eV": -0.05, "rev-vdW-DF2_prefactor_over_the_top_at_300_°C_per_s": "6.2e+13", "log10_rate_constant_per_s": {"rev-vdW-DF2": [4.6, 6.3, 7.5], "r²SCAN+rVV10": [3.4, 5.3, 6.6], "optB88-vdW": [5.7, 7.2, 8.2], "RPBE": [6.0, 7.5, 8.5], "range": [2.6, 2.2, 1.9], "range_without_RPBE": [2.3, 1.9, 1.6]}}, "backward": {"rev-vdW-DF2_zero_point_change_to_the_top_eV": -0.02, "rev-vdW-DF2_prefactor_over_the_top_at_300_°C_per_s": "1.1e+13", "log10_rate_constant_per_s": {"rev-vdW-DF2": [9.0, 9.7, 10.2], "r²SCAN+rVV10": [9.8, 10.4, 10.8], "optB88-vdW": [10.0, 10.6, 11.0], "RPBE": [11.5, 11.8, 12.0], "range": [2.5, 2.1, 1.8], "range_without_RPBE": [1.0, 0.9, 0.8]}}}, "in_rev-vdW-DF2": {"apart": {"cyclo[CH(SiI2)CHCHCHCH]*": "Si to 1 Ru and 1 Si; I to 1 Ru; C to 1 Ru (×4)", "(Cp)*": "C to 1 Ru (×4); C to 1 Si", "SiI2*": "I to 1 Ru (×2); Si to 1 Ru"}, "along_the_path": {"before": {"eV_against_the_top_on_the_structures_mesh": -0.74, "parting_Si2–C4_Å": 1.94, "bonded": "Si to 1 Ru; I to 1 Ru; C to 1 Ru (×2)"}, "top": {"eV_against_the_top_on_the_structures_mesh": 0.0, "parting_Si2–C4_Å": 2.83, "bonded": "Si to 1 Ru; I to 1 Ru; C to 1 Ru (×3)"}, "after": {"eV_against_the_top_on_the_structures_mesh": -0.08, "parting_Si2–C4_Å": 3.52, "bonded": "Si to 1 Ru; I to 1 Ru; C to 1 Ru (×2)"}}, "at_the_top": {"bonds_to_the_slab_Å": {"Si2–Ru(s)": [2.25], "I3–Ru(s)": [2.83], "C6–Ru(s)": [2.52], "C8–Ru(s)": [2.34], "C10–Ru(s)": [2.32]}, "own_bonds_Å": {"I1–Si2": 2.49, "Si2–I3": 2.65, "C4–C6": 1.45, "C6–C8": 1.43, "C8–C10": 1.48, "C4–C12": 1.4, "C10–C12": 1.44}, "bader_charge_e": -0.07, "bader_charges_e": {"I1": -0.42, "Si2": 0.95, "I3": -0.3, "C4": -0.1, "C6": -0.1, "C8": -0.14, "C10": -0.14, "C12": -0.04}, "work_function_eV": {"clean": 5.14, "with_it": 4.52}, "d_band_centre_of_the_bonded_atoms_when_clean_eV": -1.33, "largest_move_of_a_slab_atom_Å": 0.16, "wavenumbers_cm-1": "89i 24 29 44 62 82 92 100 113 126 156 234 256 295 421 576 591 669 695 772 796 800 858 870 940 979 1026 1043 1062 1221 1271 1324 1352 1409 3047 3057 3066 3117 3121", "structure_Å": "I1 0.00 0.00 4.07; Si2 -1.62 -0.21 2.18; I3 -3.14 -2.29 2.79; C4 -3.23 1.96 3.02; H5 -2.85 1.20 3.71; C6 -4.58 1.96 2.50; H7 -5.33 1.20 2.72; C8 -4.87 3.30 2.10; H9 -5.86 3.74 2.26; C10 -3.63 4.10 2.23; H11 -3.68 5.15 2.54; C12 -2.67 3.22 2.84; H13 -1.66 3.52 3.14; Ru(s) -1.52 -0.16 -0.07; Ru(s) -3.21 -2.56 -0.03; Ru(s) -4.89 2.24 0.01; Ru(s) -3.25 4.58 -0.01"}}, "run_times": ["a search for a fragment's poses with the learned potential PET-MAD (77 atoms): 407 s on 16 vCPUs (AMD EPYC).", "a search for a step's saddles with the learned potential PET-MAD (77 atoms): 701 s on 16 vCPUs (Intel Xeon).", "rev-vdW-DF2 search for a saddle and its ends in our DFT code, with the learned potential PET-MAD choosing the steps, 2 runs (77 atoms): 275 to 616 s each on 16 vCPUs (AMD EPYC).", "rev-vdW-DF2 relaxation of a slab in our DFT code (64 atoms): 22 s on 16 vCPUs (AMD EPYC).", "rev-vdW-DF2 single point on a slab in our DFT code, with a search for lower electronic states, 3 runs (64 to 77 atoms): 13 to 227 s each on 16 vCPUs (AMD EPYC, Intel Xeon).", "r²SCAN+rVV10 single point on a slab in our DFT code, with a search for lower electronic states, 2 runs (64 to 77 atoms): 57 to 138 s each on 16 vCPUs (AMD EPYC, Intel Xeon).", "optB88-vdW single point on a slab in our DFT code, with a search for lower electronic states, 2 runs (64 to 77 atoms): 25 s each on 16 vCPUs (AMD EPYC).", "RPBE single point on a slab in our DFT code, with a search for lower electronic states, 2 runs (64 to 77 atoms): 15 to 64 s each on 16 vCPUs (AMD EPYC, Intel Xeon).", "searches for saddles and their ends with a learned potential, and not DFT (77 atoms): 24 s on one shared H100.", "rev-vdW-DF2 force constants of an adsorbate by finite differences in our DFT code, 3 runs (77 atoms): 247 to 295 s each on 16 vCPUs (AMD EPYC)."]}